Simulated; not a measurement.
{"material": "amorphous Zn₆₇Ga₁₇Hf₁₆ oxide", "family": "amorphous oxide semiconductors", "design": {"base": "Zn", "second": "Ga", "second_percent": 17, "third": "Hf", "third_percent": 16, "fourth": null, "fourth_percent": 0}, "nominal_atomic_percent": {"Ga": 7.57, "Hf": 7.13, "O": 55.46, "Zn": 29.84}, "method": "The learned potential PET-MAD-S 1.6 cooled 6 melts of about 101 atoms (starting temperature 2300 to 4300 K) at 51 to 180 K/ps, with its pressure corrected to DFT's, to 45% of their starting temperature, and then to 300 K in a few ps. r²SCAN+rVV10 then relaxed each glass's atoms and volume at 0 K. Springs kept the hot anions from pairing. So fast a quench leaves more disorder than a real glass has, and the composition may really crystallise or unmix. VASP then calculated the cells in r²SCAN+rVV10 at one k-point, without spin. A cell counts as relaxed if no force is over 0.15 eV/Å. A learned potential proposes how the ions follow a strain or a field, and directions in which it slides are pinned. That can leave one cell's modulus a fifth too high. The moduli are Voigt's averages, an upper bound. Neighbours are counted within 1.32 times the cation's usual distance to its three nearest anions, and their means are over the cations. The mean bond length averages each kind of bond's median. The formation energy is from the elements' crystals and molecules, whose runs had their own cutoff and k-meshes, with no correction. The electrons' responses are plain r²SCAN's. ε∞ is from our DFT code, by perturbation theory on a 3×3×3 mesh, with the cells as VASP had relaxed them. The ions' part of κ is VASP's, with Born charges from a finite field at one k-point. The spectrum is VASP's, of independent electrons on a 3×3×3 mesh, with the empty bands raised by HSE06's shift. Tauc's line is fitted where α is 30,000 to 200,000 per cm, and no gap is given where it ends well below the cells' lowest transitions. The index is at 633 nm, from our DFT code's ε∞, with that spectrum's dispersion.", "check_against_measurements": {"summary": "Against measurements on dense films and bulk glasses of oxides and oxynitrides, this method's mean error, and its root-mean-square error in a change, were: density 1% low and 5% (45 cases); Young's modulus 18% low and 21% (29 cases); index 1% high and 3% (34 cases); dielectric constant κ 3% low and 37% (76 cases); Tauc gap 13% low and 23% (31 cases, and 1 with no value). Over amorphous materials of all sorts, they were 1% high and 2% for 50 bond lengths, and 1% high and 13% for 53 coordination numbers. No formation energy or thermal conductivity was compared. Those cases had ε∞ from VASP's finite field at one k-point, so the index and κ with our DFT code's ε∞ haven't been compared with measurements.", "properties": {"density": {"bar": "met", "least_change_taken_as_resolved": "12%"}, "Young's modulus": {"bar": "missed, with an error in a change of 21% (23% among films), against a bar of 11% and 64% for predicting no change", "least_change_taken_as_resolved": "26%"}, "refractive index": {"bar": "missed, with an error in a change of 4.1% among films, against a bar of 3.5% and 19% for predicting no change", "least_change_taken_as_resolved": "7%"}, "dielectric constant κ": {"bar": "missed, with an error in a change of 37% (45% among films), against a bar of 15% and 90% for predicting no change", "least_change_taken_as_resolved": "57%"}, "mean bond length": {"bar": "missed, with an error in a change of 2.7% among films, against a bar of 2% and 22% for predicting no change", "least_change_taken_as_resolved": "4%"}, "mean coordination number": {"bar": "missed, with an error in a change of 13% (15% among films), against a bar of 10% and 69% for predicting no change", "least_change_taken_as_resolved": "17%"}}}, "density_g_per_cm3": {"mean": 6.298, "standard_error": 0.083, "cells": 6}, "youngs_modulus_gpa": {"mean": 103.529, "standard_error": 7.063, "cells": 6}, "refractive_index": {"mean": 2.026, "standard_error": 0.022, "cells": 4}, "static_dielectric_constant": {"mean": 13.331, "standard_error": 0.93, "cells": 4}, "mean_coordination": {"mean": 4.524, "standard_error": 0.065, "cells": 6}, "mean_bond_length_angstrom": {"mean": 1.99, "standard_error": 0.003, "cells": 6}, "formation_energy_ev_per_atom": {"mean": -2.088, "standard_error": 0.004, "cells": 6}, "reuss_lower_bound_on_youngs_modulus_gpa": 97.277, "neighbours": {"Ga": {"O": {"number": 4.348, "median_distance_angstrom": 1.868}}, "Hf": {"O": {"number": 5.93, "median_distance_angstrom": 2.089}}, "O": {"Ga": {"number": 0.597, "median_distance_angstrom": 1.868}, "Hf": {"number": 0.761, "median_distance_angstrom": 2.089}, "Zn": {"number": 2.275, "median_distance_angstrom": 1.989}}, "Zn": {"O": {"number": 4.233, "median_distance_angstrom": 1.989}}}, "notes_on_the_results": {"remarks": ["1 of the 6 melts showed Bragg peaks at first, and ended amorphous only when cooled again, faster.", "HSE06's highest filled and lowest empty levels at Γ, which may be a defect's, lie 3.28, 3.22, 3.25, 2.93 eV apart in the cells. It puts the six levels on each side of the gap 1.28 eV further apart, on average, than r²SCAN does.", "No Tauc gap is given, since the fitted line ends below the cells' lowest transitions.", "The cells' own indices are 2.052, 2.047, 2.045, 1.957, and those cells' mean density is 6.278 g/cm³."]}, "run_times": ["r²SCAN response to a field in our DFT code, 4 runs (99 to 101 atoms): 29 to 33 s each on one H100."]}